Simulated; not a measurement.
{"formula": "SeS", "space_group": "C2", "property": "dielectric response", "method": {"name": "r²SCAN perturbation theory for the field, and r²SCAN+rVV10 finite displacements for the vibrations, at 0 K", "program": "our DFT code", "known_error": "In our tests against measurements, in r²SCAN, electronic permittivities of main-group and closed-shell compounds were typically 4% too high (65 crystals), and static ones under 20 were 4% off (85, mostly measured at room temperature)."}, "notes": ["The indices and the reflectance, at normal incidence, hold well below the gap and above the vibrations, and the polarisability is by Clausius and Mossotti's relation. A single permittivity is a mean over directions, and the single index and the reflectance follow from the mean electronic permittivity. The principal indices are listed lowest first, and the birefringence is their spread.", "Tensors have x along a and y in the plane of a and b, and a Born tensor is that of the atom at its site's listed position, with a row for each direction of the field.", "The listed frequencies are harmonic, at Γ and transverse, with each degenerate set given once. Stability away from Γ wasn't calculated.", "The static permittivity is for a cell that keeps its shape, so it leaves out any part from a piezoelectric strain.", "The remaining notes are on the crystal's structure and ground state.", "The gap in r²SCAN+rVV10 is typically 20 to 30% too narrow, by our tests."], "caution": "The crystal's structure or ground state is in some doubt; see the notes after the results.", "values": {"static_permittivity": 6.53, "electronic_permittivity": 6.38, "ionic_permittivity": 0.15, "refractive_index": 2.53, "principal_refractive_indices": [2.241, 2.322, 2.956], "birefringence": 0.715, "reflectance_below_the_gap": 0.187, "electronic_polarisability_Å3_per_formula_unit": 8.33, "static_permittivity_tensor": [[5.31, 0, 0.6], [0, 5.43, 0], [0.6, 0, 8.86]], "electronic_permittivity_tensor": [[5.09, 0, 0.48], [0, 5.39, 0], [0.48, 0, 8.67]], "born_charges_e": [{"site": "Se", "mean": 0.21, "tensor": [[0.13, 0.19, 0.47], [-0.17, 0.22, 0.03], [0.03, 0.48, 0.27]]}, {"site": "S", "mean": -0.21, "tensor": [[-0.13, -0.39, -0.47], [-0.13, -0.22, 0.12], [-0.03, -0.22, -0.27]]}], "infrared_active_frequencies_cm-1": [66, 84, 148, 165, 207, 216, 362, 381, 419], "permittivity_that_each_adds": [0.05, 0.0, 0.01, 0.05, 0.0, 0.01, 0.0, 0.0, 0.03], "other_optical_frequencies_cm-1": [], "highest_polar_longitudinal_frequency_cm-1": 421}, "structure": {"cell": {"a": 8.059, "b": 5.379, "c": 5.013, "beta": 89.93}, "sites": [["Se", "4c", 0.1086, 0, 0.1683], ["S", "4c", 0.0966, 0.3586, 0.3541]], "relaxed_in": "r²SCAN+rVV10", "starting_structure": "a calculated one from the Alexandria database"}, "ground_state": {"method": "r²SCAN+rVV10", "program": "our DFT code", "energy_above_hull_meV_per_atom": 56, "magnetic_order": "none"}, "repeats": [{"of": "the dielectric response", "report": ["VASP calculated the response to a field from finite fields, and the vibrations at Γ from displacements in r²SCAN+rVV10, for the crystal as our DFT code relaxed it.", "Electronic permittivity ε∞, with the ions held: 5.44 along b, and from 5.07 to 8.78 in the plane of a and c, with a mean of 6.43. Well below the gap and above the vibrations, the mean gives a refractive index of 2.535, and the birefringence is 0.711.", "Born charges in e, as means over directions: Se +0.20 (principal values −0.14, +0.16 and +0.58), S −0.20 (principal values −0.58, −0.19 and +0.16).", "Static permittivity, with the ions free and the cell held: 5.47 along b, and from 5.26 to 9.01 in the plane of a and c, with a mean of 6.58. Of the 0.15 that the ions add to the mean, 0.05 comes from the vibration at 166 cm⁻¹ (kinetic energy 53% S and 47% Se), 0.05 from that at 66 cm⁻¹ (57% Se and 43% S) and 0.03 from that at 419 cm⁻¹ (77% S and 23% Se). The polar vibrations' mean frequency, weighted by what each adds and taken over inverse squares, is 105 cm⁻¹.", "Optical vibrations at Γ, without the longitudinal shift, in cm⁻¹: 66*, 84*, 149*, 166*, 206*, 216*, 359*, 381*, 419*. Those marked * are infrared-active. The lowest one's kinetic energy is 57% Se and 43% S, and the highest one's 77% S and 23% Se. With the field that a long polar wave brings, the highest frequency in any direction is 421 cm⁻¹.", "VASP's response to a field is on a fixed k-mesh, and unlike our DFT code's has no test of its own error. We set its finite fields up to 2.5 times as strong as those from which VASP warns of tunnelling."]}], "notes_on_the_results": {"notes": ["Of the 0.15 that the ions add to the mean permittivity, 0.05 comes from the vibration at 165 cm⁻¹ (kinetic energy 53% S and 47% Se), 0.05 from that at 66 cm⁻¹ (57% Se and 43% S) and 0.03 from that at 419 cm⁻¹ (77% S and 23% Se). The polar vibrations' mean frequency, weighted by what each adds and taken over inverse squares, is 107 cm⁻¹.", "The lowest optical vibration's kinetic energy is 57% Se and 43% S, and the highest one's 77% S and 23% Se.", "The remaining notes are on the crystal's structure and ground state.", "The crystal's relaxation moved far from the starting structure.", "Another structure of this formula, one built by analogy with a form of TeSe, in space group P1, lies 13 meV per atom below the crystal."]}, "run_times": {"this_property": ["Our DFT code, r²SCAN+rVV10 finite-difference Γ-point phonons with their ground state (4 atoms, 144 k-points): 23 s on 16 vCPUs (AMD EPYC).", "Our DFT code, r²SCAN DFPT permittivity and Born charges with their ground state (4 atoms, 144 k-points, further k-points of its own for the field's response): 14 s on 16 vCPUs (AMD EPYC).", "Together these used 9.9 vCPU-minutes."]}}